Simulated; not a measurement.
{"material": "amorphous SiO₂/largely crystalline HfO₂ with an oxide layer of 50% Ca and 50% Sr", "family": "dipole layers between amorphous silica and largely crystalline hafnia", "design": {"dopant": "Sr", "codopant": "Ca", "share": 50}, "added_cations_1e14_per_cm2": {"Ca": 3.63, "Sr": 3.63}, "method": "Learned potentials made this structure. NEP89 quenched the two films, and PET-MAD relaxed them, and then, with every mass set to 25 u, melted the middle of the stack at 5000 K, held it at 3200 K for 4.5 ps, cooled it to 1400 K in 9 ps and then to 100 K, and relaxed it. r²SCAN at 500 eV (PAW, Γ point, dipole correction) then relaxed it for up to 12 steps, towards 0.12 eV/Å. Atoms tagged 0 stayed where the potentials put them, and those tagged 2 moved as one body. The undoped stacks' and crystalline oxides' values were calculated beforehand in the DFT code, with the same PAW files. A threshold shift is the vacuum step of a blank, which is the same stack with a layer of HfO₂, less this stack's.", "check_against_measurements": "This method missed its check: for six elements, differences between mean shifts were 0.32 V off, where 0.25 was allowed and predicting no change gives 0.44. That supports a large change's direction, and not its size. The other quantities are unchecked. No measured shift was compared for Ca. Measured with Sr alone, in other stacks: the most negative of five caps of unknown dose (Kirsch et al., Applied Physics Letters, 2008), whose shifts were 0.25 to 0.6 V in size (Sivasubramani et al., VLSI Symposium 2007).", "limits": "There is no silicon channel, gate metal or fixed charge, and the layer was put at the interface by hand. The potentials have no explicit long-range electrostatics. PET-MAD's energies favour large dipoles more than r²SCAN's do, so it probably exaggerates differences between layers. The slab's free faces can set its gap. The melt's height is fixed by an assumed volume for each oxide, which the added thickness mostly repeats.", "note": "This is one small glass. Its step scatters from glass to glass by 0.6 to 1.2 V, depending on the layer, so only the mean of many is a prediction. A state's shares are as the DFT code divides it among the atoms, and another division would give other shares.", "zero_of_the_shifts": "The blank only adds HfO₂ to HfO₂, which should shift nothing, yet its vacuum step lies 0.26 ± 0.05 V from that of the stack with no layer, for an unknown cause. So the zero of these shifts is unsure by about that much, and those from the blank were mostly more negative than the measured ones.", "threshold_shift_of_all_cells_V": {"mean": -1.178, "standard_error": 0.075, "cells": 127, "mean_from_the_stack_with_no_layer": -0.917}, "r2SCAN": {"vacuum_step_hafnia_less_silica_eV": 1.222, "slab_gap_eV": 2.78, "highest_filled_state_shares": {"O": 0.94, "Si": 0.01, "Hf": 0.03, "Ca": 0.01, "Sr": 0.01}, "lowest_empty_state_shares": {"O": 0.65, "Si": 0.26, "Hf": 0.0, "Ca": 0.0, "Sr": 0.08}, "threshold_shift_V": -1.956, "largest_force_left_eV_per_angstrom": 0.085, "dopants": {"Ca": {"effective_coordination_number": 4.13, "oxygen_bond_angstrom": 2.269, "share_of_its_oxygens_on_Si": 0.73, "share_of_its_oxygens_on_Hf": 0.33}, "Sr": {"effective_coordination_number": 4.47, "oxygen_bond_angstrom": 2.474, "share_of_its_oxygens_on_Si": 0.47, "share_of_its_oxygens_on_Hf": 0.53}}, "Si_O_Si_bridges": 43, "oxygens_on_one_Si": 10, "O_O_bonds": 0}, "structure_from_the_learned_potentials": {"cell_angstrom": [10.5, 10.5, 29.0], "elements": "O O Si O O O O O O O Si O O O Si Si O O Si Si O O Si Si O O Si O Si Si O Si Si Si Si Si O Si Si O Si O Si O O O O O Si O O O O O O Si O O O O O O O Si O O Si O O O O O O Hf Hf Hf O O O Hf O O O O O Hf O O O Hf Hf Hf O O O Hf O O O O O Hf O O O O O O O Hf O O O O Hf O Hf O O Hf Hf O O O Hf O O O O O Hf O Hf Hf Hf Hf O Hf O O O Hf O Hf Ca O O Ca Sr O O Sr Sr O Ca O O O Ca Sr", "tags": "1010001011010010111101101000001110001111111110101111000010000010000101112211222121112211111212222121121221212212111112122111222222211112111222211111111111111111", "positions_angstrom": [[8.491, 8.787, 10.118], [10.096, 2.97, 6.17], [1.067, 10.072, 11.324], [10.276, 7.886, 8.293], [8.275, 9.634, 7.649], [0.673, 5.413, 7.411], [8.349, 5.517, 10.542], [6.567, 9.819, 5.505], [1.256, 6.361, 9.858], [1.13, 1.091, 11.861], [7.968, 6.648, 6.519], [10.152, 4.495, 13.906], [10.433, 0.871, 7.714], [6.603, 4.826, 8.511], [6.185, 0.115, 12.525], [10.237, 1.318, 6.159], [5.533, 5.867, 13.388], [2.038, 5.724, 14.159], [9.146, 3.306, 14.551], [2.22, 5.388, 10.734], [8.426, 7.992, 5.663], [3.353, 2.292, 11.343], [7.295, 2.837, 12.015], [3.906, 7.888, 8.069], [4.604, 8.034, 12.229], [9.047, 0.356, 5.535], [1.273, 0.52, 8.545], [5.052, 3.951, 6.689], [8.095, 9.594, 6.037], [8.754, 8.41, 8.601], [5.825, 6.303, 10.681], [4.065, 9.065, 11.102], [3.116, 2.692, 9.801], [2.573, 0.771, 6.005], [4.541, 2.48, 7.14], [5.128, 10.182, 6.17], [2.523, 9.373, 11.54], [1.235, 4.591, 13.478], [8.711, 8.906, 11.743], [8.383, 7.782, 12.799], [4.927, 6.436, 12.037], [5.122, 10.292, 11.294], [2.421, 1.784, 12.634], [2.706, 4.246, 9.688], [3.452, 5.923, 11.551], [2.347, 10.496, 7.441], [7.906, 3.552, 13.363], [4.578, 6.407, 7.92], [6.866, 5.175, 10.161], [1.164, 4.782, 11.809], [5.883, 10.06, 13.998], [6.419, 3.783, 10.979], [7.896, 7.128, 8.088], [5.435, 1.147, 6.852], [3.135, 2.264, 6.344], [9.962, 4.317, 7.132], [8.487, 2.281, 11.083], [4.354, 2.448, 8.746], [2.32, 7.533, 7.83], [6.473, 6.124, 6.161], [8.878, 5.3, 6.409], [1.109, 0.936, 5.324], [4.076, 8.527, 9.561], [0.96, 6.769, 8.305], [9.624, 3.639, 8.579], [4.681, 8.892, 7.055], [5.628, 5.337, 7.312], [1.853, 1.872, 9.194], [3.78, 10.468, 5.246], [10.291, 9.328, 11.951], [1.903, 3.076, 13.509], [0.849, 10.018, 9.7], [5.814, 5.686, 21.744], [7.069, 2.184, 23.325], [8.39, 3.876, 18.009], [6.133, 2.154, 19.646], [8.537, 5.688, 21.93], [5.815, 2.185, 21.743], [5.777, 0.435, 23.7], [3.472, 7.653, 18.28], [5.775, 7.441, 23.699], [4.205, 5.637, 18.166], [3.039, 0.786, 13.681], [9.604, 5.672, 18.007], [0.522, 3.937, 23.691], [9.653, 7.437, 22.218], [1.603, 7.094, 18.868], [7.748, 9.021, 18.202], [7.138, 3.956, 19.719], [3.697, 0.379, 18.318], [8.58, 0.403, 17.953], [7.071, 9.183, 23.325], [9.891, 1.94, 14.664], [3.289, 2.187, 21.939], [5.817, 9.182, 21.742], [9.652, 3.936, 22.217], [0.523, 0.436, 23.692], [4.783, 2.197, 18.117], [8.539, 9.186, 21.931], [4.603, 3.876, 20.118], [6.938, 5.457, 17.716], [4.401, 7.439, 22.229], [7.715, 10.157, 12.122], [8.218, 7.435, 23.748], [2.964, 3.937, 23.751], [4.608, 7.412, 20.096], [5.776, 3.939, 23.7], [1.671, 4.169, 19.35], [8.216, 3.937, 23.744], [1.814, 9.185, 23.325], [7.084, 7.178, 19.614], [0.522, 7.436, 23.692], [4.73, 0.488, 20.131], [10.185, 0.45, 20.053], [5.823, 5.59, 19.551], [3.004, 3.67, 16.451], [0.52, 2.315, 19.578], [0.565, 5.681, 21.735], [7.845, 0.325, 16.18], [1.815, 5.684, 23.324], [7.07, 5.687, 23.325], [9.861, 7.498, 20.091], [7.963, 7.338, 15.791], [10.24, 9.651, 17.763], [9.652, 0.437, 22.219], [3.287, 9.189, 21.939], [2.963, 0.437, 23.754], [3.288, 5.688, 21.938], [0.562, 2.184, 21.737], [8.218, 0.435, 23.747], [4.403, 0.437, 22.23], [7.286, 0.438, 19.7], [8.141, 7.091, 17.716], [0.526, 9.084, 19.441], [6.277, 9.09, 19.657], [4.403, 3.939, 22.228], [9.75, 3.915, 20.051], [3.35, 3.703, 18.341], [9.873, 2.276, 17.947], [0.564, 9.182, 21.737], [8.535, 2.186, 21.931], [1.816, 2.186, 23.323], [2.961, 7.437, 23.752], [0.359, 5.724, 19.591], [8.03, 9.276, 14.713], [8.404, 3.924, 15.861], [6.253, 1.741, 12.604], [7.827, 5.97, 13.983], [7.939, 1.891, 8.896], [2.432, 9.445, 18.959], [4.959, 9.186, 18.175], [5.91, 1.622, 15.831], [3.957, 5.632, 15.43], [3.696, 0.429, 16.361], [3.802, 9.401, 14.76], [7.296, 2.199, 17.89], [3.48, 7.769, 16.338], [2.186, 1.781, 18.575], [9.868, 4.048, 10.714], [1.583, 1.788, 15.804]]}, "structure_after_r2SCAN": {"cell_angstrom": [10.5, 10.5, 29.0], "elements": "O O Si O O O O O O O Si O O O Si Si O O Si Si O O Si Si O O Si O Si Si O Si Si Si Si Si O Si Si O Si O Si O O O O O Si O O O O O O Si O O O O O O O Si O O Si O O O O O O Hf Hf Hf O O O Hf O O O O O Hf O O O Hf Hf Hf O O O Hf O O O O O Hf O O O O O O O Hf O O O O Hf O Hf O O Hf Hf O O O Hf O O O O O Hf O Hf Hf Hf Hf O Hf O O O Hf O Hf Ca O O Ca Sr O O Sr Sr O Ca O O O Ca Sr", "tags": "1010001011010010111101101000001110001111111110101111000010000010000101112211222121112211111212222121121221212212111112122111222222211112111222211111111111111111", "positions_angstrom": [[8.481, 8.782, 10.108], [10.096, 2.97, 6.17], [1.042, 10.085, 11.307], [10.276, 7.886, 8.293], [8.275, 9.634, 7.649], [0.673, 5.413, 7.411], [8.388, 5.369, 10.535], [6.567, 9.819, 5.505], [1.284, 6.412, 9.854], [1.123, 1.135, 11.763], [7.968, 6.648, 6.519], [10.17, 4.469, 13.726], [10.433, 0.871, 7.714], [6.603, 4.826, 8.511], [6.12, 0.081, 12.481], [10.237, 1.318, 6.159], [5.583, 5.791, 13.271], [2.056, 5.761, 13.974], [9.161, 3.253, 14.344], [2.236, 5.368, 10.641], [8.426, 7.992, 5.663], [3.346, 2.373, 11.286], [7.197, 2.767, 11.876], [3.906, 7.888, 8.069], [4.545, 7.974, 12.192], [9.047, 0.356, 5.535], [1.273, 0.52, 8.545], [5.052, 3.951, 6.689], [8.095, 9.594, 6.037], [8.754, 8.41, 8.601], [5.911, 6.364, 10.623], [4.014, 9.033, 11.093], [3.091, 2.732, 9.747], [2.573, 0.771, 6.005], [4.541, 2.48, 7.14], [5.128, 10.182, 6.17], [2.477, 9.344, 11.533], [1.264, 4.585, 13.359], [8.689, 8.906, 11.73], [8.376, 7.736, 12.729], [4.959, 6.402, 11.953], [5.071, 10.259, 11.244], [2.423, 1.81, 12.553], [2.682, 4.271, 9.53], [3.53, 5.821, 11.415], [2.347, 10.496, 7.441], [7.981, 3.496, 13.104], [4.578, 6.407, 7.92], [6.883, 5.155, 10.155], [1.202, 4.685, 11.679], [5.777, 10.005, 13.924], [6.316, 3.786, 10.925], [7.896, 7.128, 8.088], [5.435, 1.147, 6.852], [3.135, 2.264, 6.344], [9.962, 4.317, 7.132], [8.278, 2.13, 10.862], [4.354, 2.448, 8.746], [2.32, 7.533, 7.83], [6.473, 6.124, 6.161], [8.878, 5.3, 6.409], [1.109, 0.936, 5.324], [4.052, 8.521, 9.551], [0.96, 6.769, 8.305], [9.624, 3.639, 8.579], [4.681, 8.892, 7.055], [5.628, 5.337, 7.312], [1.843, 1.883, 9.163], [3.78, 10.468, 5.246], [10.254, 9.38, 11.944], [1.932, 3.078, 13.455], [0.855, 10.003, 9.681], [5.814, 5.663, 21.454], [7.068, 2.161, 23.035], [8.407, 3.867, 17.814], [6.142, 2.139, 19.384], [8.537, 5.665, 21.64], [5.814, 2.161, 21.453], [5.776, 0.412, 23.41], [3.464, 7.627, 18.04], [5.775, 7.418, 23.41], [4.201, 5.601, 17.896], [3.063, 0.761, 13.515], [9.658, 5.618, 17.718], [0.522, 3.913, 23.402], [9.653, 7.413, 21.928], [1.598, 7.085, 18.604], [7.748, 9.032, 17.909], [7.144, 3.941, 19.494], [3.683, 0.339, 18.086], [8.579, 0.414, 17.681], [7.07, 9.16, 23.035], [9.93, 1.903, 14.407], [3.289, 2.164, 21.65], [5.817, 9.158, 21.452], [9.651, 3.913, 21.927], [0.522, 0.412, 23.402], [4.786, 2.147, 17.857], [8.538, 9.162, 21.642], [4.609, 3.846, 19.827], [6.984, 5.44, 17.506], [4.401, 7.416, 21.94], [7.652, 10.12, 12.118], [8.218, 7.411, 23.458], [2.963, 3.913, 23.462], [4.599, 7.384, 19.81], [5.775, 3.915, 23.41], [1.671, 4.139, 19.068], [8.216, 3.913, 23.454], [1.813, 9.162, 23.035], [7.072, 7.19, 19.37], [0.521, 7.413, 23.402], [4.76, 0.443, 19.854], [10.167, 0.431, 19.756], [5.827, 5.579, 19.285], [3.051, 3.591, 16.198], [0.517, 2.292, 19.308], [0.564, 5.657, 21.446], [7.832, 0.396, 15.909], [1.815, 5.661, 23.034], [7.07, 5.663, 23.035], [9.816, 7.472, 19.747], [7.978, 7.256, 15.661], [10.262, 9.657, 17.461], [9.652, 0.414, 21.929], [3.286, 9.166, 21.649], [2.962, 0.414, 23.464], [3.287, 5.665, 21.648], [0.561, 2.161, 21.448], [8.218, 0.412, 23.457], [4.402, 0.414, 21.941], [7.303, 0.434, 19.424], [8.209, 7.078, 17.585], [0.513, 9.07, 19.158], [6.27, 9.108, 19.376], [4.403, 3.916, 21.938], [9.74, 3.888, 19.744], [3.363, 3.661, 18.096], [9.911, 2.253, 17.646], [0.563, 9.158, 21.447], [8.534, 2.162, 21.641], [1.815, 2.163, 23.034], [2.961, 7.413, 23.463], [0.386, 5.699, 19.312], [7.88, 9.179, 14.659], [8.393, 3.9, 15.607], [6.175, 1.714, 12.566], [7.889, 5.892, 13.919], [7.795, 2.059, 8.664], [2.427, 9.416, 18.73], [4.954, 9.17, 17.885], [5.803, 1.623, 15.61], [4.0, 5.574, 15.261], [3.604, 0.395, 16.141], [3.69, 9.335, 14.616], [7.31, 2.211, 17.642], [3.451, 7.697, 16.103], [2.191, 1.757, 18.334], [9.83, 3.814, 10.811], [1.508, 1.733, 15.716]]}, "run_times": ["melt and quench of 2 cells with the learned potential PET-MAD, 64 runs (160 atoms): 1,929 to 5,325 s each on 4 vCPUs (AMD EPYC, Intel Xeon).", "r²SCAN relaxation, 127 runs (160 atoms): 106 to 887 s each on 16 vCPUs (AMD EPYC, Intel Xeon).", "HSE06 single point, 4 runs (160 atoms): 398 to 723 s each on 16 vCPUs (AMD EPYC, Intel Xeon)."]}